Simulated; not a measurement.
{"formula": "EuNi2V2O8", "space_group": "R-3", "property": "relaxed structure and formation energy", "method": {"name": "r²SCAN+U (U = 2.4 eV on Ni and 1 eV on V)", "program": "dft", "known_error": "On oxides and halides with a U in our tests, it missed measured formation enthalpies by 0.03 eV per atom and volumes by 1% on average. Its competing phases and elements may have used any of our builds. Put on one zero, their energies agreed within 0.13 meV per atom in nine of ten, but about one magnetic run in fifty ended in another state."}, "notes": ["A learned potential took the relaxation's first steps, and DFT finished it. No distortion of lower symmetry was looked for, except any that an order of spins or orbitals brings, so the crystal may be unstable against one.", "The hull is built from a list of measured and predicted phases of these elements, in the same method. Most of those were relaxed by a learned potential and then loosely by DFT, which in a few left the potential's cell as it was.", "The energies of the metals with a U, and of O₂, F₂ and Cl₂, each have a shift that is fitted to measured formation enthalpies.", "A label such as O1 counts that element's sites, in the structure's order.", "Our list of phases has no other structure of this formula, so none was compared.", "r²SCAN can make the volume of a compound of divalent Eu 5% too small.", "r²SCAN+U can choose the wrong magnetic order, or give one to a crystal that really has none."], "caution": "Some of these results are doubtful; see the notes after them.", "structure": {"cell": {"a": 4.989, "c": 21.195}, "sites": [["Eu", "3a", 0, 0, 0], ["Ni", "6c", 0, 0, 0.1711], ["V", "6c", 0, 0, 0.4196], ["O", "6c", 0, 0, 0.3414], ["O", "18f", 0.009, 0.3243, 0.1103]], "relaxed_in": "r²SCAN+U (U = 2.4 eV on Ni and 1 eV on V)", "before_relaxation": {"source": "a calculated one from the Open Quantum Materials Database", "space_group": "R-3", "cell": {"a": 4.965, "c": 20.649}, "sites": [["Eu", "3a", 0, 0, 0], ["Ni", "6c", 0, 0, 0.1716], ["V", "6c", 0, 0, 0.4185], ["O", "6c", 0, 0, 0.3377], ["O", "18f", 0.0032, 0.3171, 0.1085]]}}, "values": {"formation_energy_eV_per_atom": -2.25, "energy_above_hull_meV_per_atom": 56, "band_gap_eV": 0.18, "gap_is_direct": true, "least_direct_gap_eV": 0.18, "density_g_per_cm3": 5.44, "volume_Å3_per_atom": 11.72, "magnetic_order": "ferrimagnetic", "kind_of_order_is_decided_in_this_method": false, "net_moment_μB_per_formula_unit": 7.0, "dimensions_of_bonding": 3, "is_polar": false, "nearest_neighbours_Å": {"V–O": 1.66, "Ni–O": 2.05, "Eu–O": 2.83}, "neighbours": {"Eu": "12 O (6 at 2.83 and 6 at 2.89 Å) [EuO₁₂ cuboctahedron]", "Ni": "6 O at 2.05 Å [NiO₆ octahedron, angles 85 to 94°]", "V": "4 O (1 at 1.66 and 3 at 1.74 Å) [VO₄ tetrahedron]", "O1": "1 V at 1.66 Å and 3 Eu at 2.89 Å", "O2": "1 V at 1.74 Å, 2 Ni at 2.05 Å and 1 Eu at 2.83 Å"}, "shortest_distances_of_other_pairs_Å": {"Ni–Ni": 2.89, "Ni–V": 3.3, "V–V": 3.41, "Eu–V": 3.41, "Eu–Ni": 3.63}, "lowest_mixture_of_other_formulas": [{"formula": "Ni3V2O8", "space_group": "Cmce", "share_of_atoms": 0.5, "formation_energy_eV_per_atom": -1.895, "structure_is_from": "the Materials Project"}, {"formula": "Eu2V2O7", "space_group": "P-1", "share_of_atoms": 0.423, "formation_energy_eV_per_atom": -2.986, "structure_is_by_analogy": true}, {"formula": "NiO", "space_group": "Fm-3m", "share_of_atoms": 0.077, "formation_energy_eV_per_atom": -1.234, "structure_is_from": "the Materials Project"}], "energy_above_that_mixture_meV_per_atom": 56}, "notes_on_the_results": {"notes": ["Through its 12 O, Eu shares faces with 2 Ni, edges with 6 Eu and 6 V, and corners with 6 Ni. Through its 6 O, Ni shares a face with 1 Eu, edges with 3 Ni, and corners with 3 Eu and 6 V. Through its 4 O, V shares edges with 3 Eu, and corners with 6 Ni.", "The formation energy is relative to distorted bcc Eu (antiferromagnetic in r²SCAN), Ni's fitted energy, V's fitted energy and O₂'s fitted energy.", "The relaxed crystal is itself among the listed phases, one built by analogy with a form of BaNi₂V₂O₈.", "The magnetic order is undecided, since the lowest states are too close to rank with confidence.", "The starting structure's symmetry leaves electrons in a partly filled degenerate level, so strains that split it were tried too, and led to this state.", "Occupations of the d shells' natural orbitals, out of 1 for each spin, with U = 2.4 eV on Ni and 1 eV on V: Ni, majority 1.00 × 3, 0.99 × 2 and minority 0.99 × 3, 0.15 × 2; V, majority 0.37, 0.35 × 2, 0.30 × 2 and minority 0.37, 0.34 × 2, 0.28 × 2.", "The electrons with a U may settle in several states, and this is the lowest that a search found in this cell.", "The band gap is direct, at the zone-boundary point k = (0.5, 0, 0.5). Both edges of the gap belong to the majority spin. The conduction bands are as low at a point near k = (0.58, −0.18, 0.47), to within 0.01 eV. r²SCAN puts europium's filled 4f states too high, so the real gap may be much wider than r²SCAN's. Here k is in the reciprocal axes of the conventional cell."]}, "run_times": {"relaxation_and_ground_state": ["The learned potential PET-OMat, first guess at the structure, which DFT may not use (13 atoms): 8 s on 4 vCPUs (AMD EPYC).", "r²SCAN+U single point, 11 runs (13 atoms, spin-polarised): from 7 s (81 k-points) to 22 s (32 k-points, light settings) on 4 vCPUs, summing to 2.6 min.", "r²SCAN+U single point, 14 runs (spin-polarised): from 10 s (26 atoms, 98 k-points, light settings) to 41 s (13 atoms, 648 k-points) on 16 vCPUs, summing to 6.0 min.", "r²SCAN+U search for the lowest filling of the orbitals, 2 runs (13 atoms, spin-polarised, light settings): 57 s (18 k-points) and 81 s (25 k-points) on 4 vCPUs (Intel Xeon).", "r²SCAN+U relaxation, 5 runs (13 atoms, spin-polarised): from 24 s (256 k-points, 6 steps) to 1.7 min (256 k-points, 2 steps) on 16 vCPUs (Intel Xeon), summing to 6.0 min.", "r²SCAN+U single point with band energies, 2 runs (13 atoms, 256 k-points, spin-polarised): 80 s (bands at 86 k-points) and 86 s (bands at 432 k-points) on 16 vCPUs (Intel Xeon).", "Together these used 4.3 vCPU-hours."]}}